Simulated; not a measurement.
{"material": "amorphous La₀.₉B₀.₁O₁.₅ on 4H-SiC", "family": "amorphous insulators on GaN and silicon carbide", "design": {"channel": "4H-SiC", "host": "La", "guest": "B", "share": 0.1, "nitrogen": 0}, "what": "one cell of amorphous La₀.₉B₀.₁O₁.₅", "formula": "La34B4O57", "method": "Quenched from the melt with the learned potential PET-MAD, which also gave the vibrations, and relaxed with its cell in r²SCAN (our DFT code). The gap with vibrations is from one snapshot, so its difference from the gap at rest is noisy. A gap is at Γ. It passes over one filled level for every 20 anions, and up to as many empty ones that are spread over fewer than ten atoms. The optical permittivity is from r²SCAN in VASP.", "check_against_measurements": {"summary": "Barriers for holes were compared with 18 photoemission values from three groups, mostly of simple oxides on GaN. A change of insulator within one group's values was 0.63 eV off, against 1.03 eV for predicting no change, but among the metal oxides alone it was hardly better than predicting no change. Barriers for electrons failed the same check (1.6 eV off, no better than no change), and oxynitrides, the interface's own dipole and the other properties are unchecked.", "properties": {"barrier for holes": {"bar": "missed, with an error in a change of 0.63 eV, where 0.5 was allowed and predicting no change gives 1.03", "least_change_taken_as_resolved": "0.65 eV"}}, "failed": {"barrier for electrons": "an error in a change of 1.63 eV, against a bar of 0.50 and 1.60 for predicting no change"}}, "known_limit": "Against 12 measured cases on GaN and SiC, ten of this method's conduction edges were within about 0.8 eV, as often high as low. MgO's was about 3 eV too low, and that of an oxide of Al and Ti 1.5 eV too high. So a change in the barrier for electrons between insulators was no better than predicting none.", "caveats": ["By our own rule, a cell is partly crystallised if its cations' strongest Bragg peak is over half a perfect crystal's. Glassy ones have 0.15 to 0.4 of it, and some lie between.", "The hybrid's gaps of these glasses can miss those of real films by about 2 eV either way. Silica's is 9.9 eV against a measured 8.9 (Afanas'ev and Stesmans, 2000), and MgO's barriers on GaN are 2.3 eV for holes and 0.1 for electrons, against a measured 1.2 and 2.8 (Supardan and colleagues, 2019)."], "quench_ps": 14.1, "partly_crystallised": false, "density_g_cm3": 5.933, "optical_permittivity_zz": 4.057, "gap_ev": {"r2scan": 3.839, "hse06": 4.847, "dielectric_dependent_pbe0": 5.557, "dielectric_dependent_pbe0_with_vibrations": 5.113}, "cations": {"B": {"anions_around": 3.0, "median_bond_angstrom": 1.382}, "La": {"anions_around": 6.588, "median_bond_angstrom": 2.487}}, "largest_force_left_ev_angstrom": 0.093, "structure_from_learned_potential": {"lattice_angstrom": [[11.657, 0.0, 0.0], [0.0, 11.657, 0.0], [0.0, 0.0, 11.657]], "sites_fractional": [["La", 0.2702, 0.5859, 0.2879], ["O", 0.683, 0.3107, 0.5193], ["La", 0.5584, 0.4793, 0.5194], ["La", 0.2153, 0.7942, 0.8706], ["O", 0.232, 0.9026, 0.57], ["La", 0.8839, 0.8822, 0.8416], ["La", 0.2309, 0.1184, 0.8033], ["O", 0.5947, 0.1645, 0.724], ["O", 0.8787, 0.415, 0.7562], ["La", 0.2231, 0.3984, 0.6017], ["O", 0.2583, 0.6958, 0.448], ["O", 0.805, 0.2695, 0.13], ["O", 0.012, 0.134, 0.6985], ["La", 0.739, 0.2544, 0.3265], ["O", 0.611, 0.6816, 0.9125], ["La", 0.5406, 0.2875, 0.8924], ["O", 0.4, 0.4983, 0.8565], ["B", 0.5318, 0.7411, 0.85], ["O", 0.0856, 0.3379, 0.4592], ["O", 0.9189, 0.0788, 0.9457], ["O", 0.5541, 0.4515, 0.7299], ["La", 0.2116, 0.888, 0.3515], ["O", 0.0058, 0.411, 0.0384], ["La", 0.7409, 0.7682, 0.0781], ["La", 0.5498, 0.7009, 0.3004], ["La", 0.734, 0.5569, 0.7907], ["O", 0.0169, 0.7998, 0.3869], ["La", 0.8864, 0.4099, 0.5499], ["O", 0.5538, 0.7673, 0.7363], ["O", 0.5878, 0.8605, 0.1647], ["O", 0.885, 0.1739, 0.443], ["La", 0.9674, 0.2673, 0.8935], ["O", 0.6479, 0.5996, 0.1561], ["O", 0.8949, 0.9212, 0.1429], ["La", 0.4674, 0.1803, 0.5588], ["O", 0.1292, 0.3889, 0.7928], ["O", 0.5318, 0.186, 0.3413], ["O", 0.5328, 0.6948, 0.5022], ["La", 0.3901, 0.8662, 0.0972], ["La", 0.7658, 0.1228, 0.6101], ["O", 0.8618, 0.4326, 0.3327], ["O", 0.7473, 0.7957, 0.3846], ["B", 0.4447, 0.4954, 0.7518], ["O", 0.0701, 0.9415, 0.7454], ["O", 0.4704, 0.5071, 0.3212], ["B", 0.0166, 0.0179, 0.6735], ["O", 0.1911, 0.8325, 0.1589], ["O", 0.392, 0.3492, 0.4877], ["La", 0.0411, 0.3692, 0.2433], ["O", 0.8725, 0.6521, 0.1784], ["O", 0.9692, 0.9799, 0.5707], ["O", 0.7158, 0.9122, 0.9405], ["La", 0.3662, 0.7314, 0.6057], ["O", 0.4019, 0.8667, 0.2988], ["O", 0.0037, 0.566, 0.5574], ["O", 0.871, 0.625, 0.9349], ["O", 0.261, 0.9726, 0.9559], ["La", 0.8071, 0.4709, 0.0889], ["O", 0.877, 0.7391, 0.698], ["La", 0.0499, 0.7679, 0.5847], ["O", 0.1362, 0.199, 0.9699], ["O", 0.1802, 0.6873, 0.7103], ["O", 0.2402, 0.206, 0.6155], ["O", 0.3511, 0.2583, 0.8485], ["La", 0.2409, 0.3843, 0.9698], ["La", 0.8924, 0.9573, 0.3367], ["O", 0.3827, 0.0016, 0.6684], ["La", 0.4988, 0.5512, 0.0338], ["La", 0.705, 0.7873, 0.5812], ["O", 0.4383, 0.3628, 0.0689], ["La", 0.0922, 0.1471, 0.4828], ["O", 0.7411, 0.5646, 0.5682], ["La", 0.572, 0.9861, 0.8134], ["La", 0.0457, 0.688, 0.0965], ["O", 0.1615, 0.6094, 0.9528], ["O", 0.7338, 0.0625, 0.268], ["La", 0.7535, 0.0748, 0.0664], ["O", 0.5783, 0.11, 0.9704], ["O", 0.2341, 0.3907, 0.2103], ["O", 0.7435, 0.9535, 0.7101], ["O", 0.0449, 0.8361, 0.9584], ["O", 0.671, 0.4428, 0.9487], ["O", 0.3923, 0.6722, 0.1523], ["La", 0.5605, 0.9913, 0.3373], ["O", 0.4326, 0.7808, 0.9007], ["O", 0.0747, 0.5624, 0.2646], ["O", 0.0859, 0.0472, 0.297], ["La", 0.8956, 0.6334, 0.3683], ["La", 0.4129, 0.3238, 0.2664], ["B", 0.3178, 0.9838, 0.5705], ["O", 0.6274, 0.0192, 0.5169], ["La", 0.0788, 0.0072, 0.0681], ["O", 0.387, 0.5337, 0.6534], ["O", 0.3409, 0.0388, 0.4678], ["La", 0.0278, 0.5605, 0.8056]]}, "structure_after_r2scan": {"lattice_angstrom": [[11.873, 0.081, -0.207], [0.081, 11.916, -0.117], [-0.207, -0.117, 11.237]], "sites_fractional": [["La", 0.2531, 0.5994, 0.2327], ["O", 0.6919, 0.297, 0.5193], ["La", 0.5599, 0.4765, 0.5148], ["La", 0.2467, 0.7498, 0.9295], ["O", 0.2493, 0.9092, 0.5545], ["La", 0.8759, 0.8674, 0.8497], ["La", 0.2365, 0.1111, 0.8129], ["O", 0.6278, 0.1607, 0.7565], ["O", 0.8822, 0.4269, 0.7816], ["La", 0.2218, 0.3973, 0.5855], ["O", 0.3185, 0.7131, 0.404], ["O", 0.7478, 0.2421, 0.1075], ["O", 0.9336, 0.1762, 0.6964], ["La", 0.7405, 0.2517, 0.3188], ["O", 0.589, 0.6746, 0.9316], ["La", 0.5537, 0.2617, 0.9315], ["O", 0.3917, 0.5115, 0.8564], ["B", 0.5364, 0.7398, 0.8482], ["O", 0.1933, 0.3068, 0.3858], ["O", 0.905, 0.0671, 0.9655], ["O", 0.5424, 0.4441, 0.7312], ["La", 0.2215, 0.8793, 0.332], ["O", 0.9568, 0.397, 0.0649], ["La", 0.7272, 0.7557, 0.0927], ["La", 0.5062, 0.718, 0.2997], ["La", 0.7208, 0.5425, 0.8119], ["O", 0.0405, 0.8028, 0.4227], ["La", 0.8769, 0.3789, 0.5697], ["O", 0.5738, 0.7409, 0.7334], ["O", 0.6176, 0.8986, 0.184], ["O", 0.9497, 0.2459, 0.4146], ["La", 0.9429, 0.2595, 0.9114], ["O", 0.6292, 0.6102, 0.1812], ["O", 0.8914, 0.8876, 0.1319], ["La", 0.4604, 0.1989, 0.6187], ["O", 0.1453, 0.4125, 0.7729], ["O", 0.5412, 0.1994, 0.295], ["O", 0.5453, 0.6818, 0.4952], ["La", 0.4416, 0.9232, 0.063], ["La", 0.7547, 0.1034, 0.5905], ["O", 0.8419, 0.4374, 0.3352], ["O", 0.7884, 0.7836, 0.4024], ["B", 0.4391, 0.4965, 0.7488], ["O", 0.0537, 0.0161, 0.7487], ["O", 0.437, 0.5113, 0.29], ["B", 0.9858, 0.0754, 0.6701], ["O", 0.1622, 0.7872, 0.1557], ["O", 0.4144, 0.3447, 0.4968], ["La", 0.0475, 0.3727, 0.2564], ["O", 0.8624, 0.6399, 0.1968], ["O", 0.965, 0.0249, 0.5573], ["O", 0.7043, 0.8975, 0.9338], ["La", 0.3729, 0.7294, 0.6062], ["O", 0.4012, 0.907, 0.2622], ["O", 0.0308, 0.5003, 0.5581], ["O", 0.8499, 0.6674, 0.9303], ["O", 0.2605, 0.9649, 0.9737], ["La", 0.7856, 0.4658, 0.1316], ["O", 0.9184, 0.7318, 0.6768], ["La", 0.0717, 0.838, 0.625], ["O", 0.1288, 0.2095, 0.9551], ["O", 0.2009, 0.7138, 0.7182], ["O", 0.2112, 0.2055, 0.6232], ["O", 0.3835, 0.239, 0.8137], ["La", 0.2419, 0.3882, 0.955], ["La", 0.9013, 0.9271, 0.3386], ["O", 0.3784, 0.0106, 0.6784], ["La", 0.4925, 0.535, 0.0524], ["La", 0.7234, 0.7512, 0.5828], ["O", 0.428, 0.3464, 0.0641], ["La", 0.1133, 0.1451, 0.4513], ["O", 0.743, 0.5459, 0.5916], ["La", 0.5786, 0.9724, 0.7812], ["La", 0.0092, 0.6783, 0.0809], ["O", 0.152, 0.5831, 0.9677], ["O", 0.7512, 0.0643, 0.3636], ["La", 0.7388, 0.0454, 0.075], ["O", 0.548, 0.0674, 0.9829], ["O", 0.2225, 0.4133, 0.1654], ["O", 0.7559, 0.9306, 0.6904], ["O", 0.0566, 0.8217, 0.9279], ["O", 0.6573, 0.4399, 0.969], ["O", 0.3864, 0.6989, 0.1057], ["La", 0.5438, 0.0216, 0.3548], ["O", 0.4455, 0.8107, 0.8701], ["O", 0.0705, 0.5642, 0.2785], ["O", 0.0847, 0.0219, 0.2731], ["La", 0.9272, 0.6241, 0.3991], ["La", 0.3789, 0.3235, 0.2775], ["B", 0.3271, 0.9954, 0.5668], ["O", 0.5776, 0.0282, 0.5558], ["La", 0.0744, 0.9874, 0.058], ["O", 0.3848, 0.5365, 0.644], ["O", 0.3472, 0.0593, 0.4704], ["La", 0.0308, 0.5676, 0.7716]]}, "run_times": ["r²SCAN and HSE06 on the channel's crystal in our DFT code (8 atoms): 8 s on 16 vCPUs (Intel Xeon).", "melt, quench and vibrations of the glass with PET-MAD, 6 runs (95 atoms): 831 to 1,087 s each on 4 vCPUs (Intel Xeon).", "r²SCAN relaxation of the glass in our DFT code, 6 runs (95 atoms): 222 to 723 s each on 16 vCPUs (AMD EPYC, Intel Xeon).", "levels of the glass in our DFT code, once with HSE06 and twice with dielectric-dependent PBE0, 6 runs (95 atoms): 248 to 465 s each on 16 vCPUs (AMD EPYC, Intel Xeon).", "melt and quench of the insulator on the channel with PET-MAD, 10 runs (265 atoms): 661 to 1,775 s each on 16 vCPUs (AMD EPYC, Intel Xeon).", "r²SCAN relaxation of the stack in our DFT code, 10 runs (361 atoms): 255 to 713 s each on 16 vCPUs (AMD EPYC, Intel Xeon)."]}